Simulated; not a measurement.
{"formula": "CoRu4Ir", "space_group": "Amm2", "property": "Mössbauer parameters", "of": {"nucleus": "99Ru"}, "method": {"name": "r²SCAN", "program": "dft", "known_error": "In our tests its isomer shifts missed 11 measured ones by 0.06 mm/s on average, of a range of 1.9."}, "notes": ["The parameters are for atoms at rest. Velocities are for the γ ray of 89.4 keV. The coupling is eQVzz, for the excited level's tabulated quadrupole moment Q of +231 mb (Stone, IAEA, INDC(NDS)-0833, 2021). A site's number counts its element's sites in the structure's order.", "The hyperfine field rests on the calculated magnetic order, leaves out its orbital and dipolar parts, which can be as large, and isn't given as a value. In our tests on two oxides, with parallel spins, it was 0.9 and 2.9 times the measured one.", "The isomer shift is against Ru metal, from the density at the nucleus by a straight line that is fitted to the measured shifts of 11 sites. Four of those are complex ions, which we calculated in salts of our own choice. We haven't compared this nucleus's calculated couplings with measured ones.", "Spin–orbit coupling is left out, which can move the gradients at and beside Ir. In our tests it moved some heavy elements' by next to nothing, and Bi's in Bi₂Se₃ by over half.", "The gradients are those of the magnetic state, whose order, uneven filling of the orbitals or slight distortion can give a site a gradient or an asymmetry that the structure's symmetry forbids.", "The remaining notes are on the crystal's structure and ground state.", "r²SCAN puts the magnetic metals Cr, Fe and Co too low in energy beside many of their compounds, so one that has been made can seem unstable, most of all where that element is among its competing phases.", "r²SCAN can give a metal moments that are too large, or that the real one lacks, and can choose the wrong order."], "caution": "Some of these results are doubtful; see the notes after them.", "structure": {"cell": {"a": 4.233, "b": 2.699, "c": 13.893}, "sites": [["Co", "2a", 0, 0, 0], ["Ru", "2a", 0, 0, 0.3354], ["Ru", "2a", 0, 0, 0.6641], ["Ru", "2b", 0.5, 0, 0.1074], ["Ru", "2b", 0.5, 0, 0.4485], ["Ir", "2b", 0.5, 0, 0.7786]], "relaxed_in": "r²SCAN", "starting_structure": "a calculated one from the Alexandria database"}, "values": {"sites": {"Ru1": {"isomer_shift_mm_per_s": -0.04, "quadrupole_coupling_mm_per_s": -0.14, "Vzz_1e21_V_per_m2": -1.76, "asymmetry": 0.38, "Vzz_axis": "along a", "contact_hyperfine_field_T": null}, "Ru2": {"isomer_shift_mm_per_s": -0.03, "quadrupole_coupling_mm_per_s": -0.15, "Vzz_1e21_V_per_m2": -1.99, "asymmetry": 0.61, "Vzz_axis": "along a", "contact_hyperfine_field_T": null}, "Ru3": {"isomer_shift_mm_per_s": 0.05, "quadrupole_coupling_mm_per_s": 0.03, "contact_hyperfine_field_T": null}, "Ru4": {"isomer_shift_mm_per_s": -0.02, "quadrupole_coupling_mm_per_s": 0.19, "Vzz_1e21_V_per_m2": 2.43, "asymmetry": 0.5, "Vzz_axis": "along a", "contact_hyperfine_field_T": null}}, "mean_isomer_shift_mm_per_s": -0.01}, "ground_state": {"method": "r²SCAN", "program": "dft", "energy_above_hull_meV_per_atom": 87, "magnetic_order": "antiferromagnetic"}, "notes_on_the_results": {"notes": ["At Ru1, a coarser mesh of k-points changes the quadrupole coupling by 0.01 mm/s.", "At Ru1 the calculation gives a contact hyperfine field of size 5.0 T.", "At Ru2 the calculation gives a contact hyperfine field of size 4.6 T.", "At Ru3, a coarser mesh of k-points changes the quadrupole coupling by 0.01 mm/s.", "So its gradient, in 10²¹ V/m², isn't given as a value: Vzz = +0.34 along a and η = 0.42.", "At Ru3 the calculation gives a contact hyperfine field of zero.", "At Ru4 the calculation gives a contact hyperfine field of zero.", "By Löwdin's projections, Ru1's d orbitals hold 7.22 electrons, and dxy + dx²−y² − (dxz + dyz)/2 − dz² is +0.09, with z along the axis of Vzz; Ru2's d orbitals hold 7.22 electrons, and dxy + dx²−y² − (dxz + dyz)/2 − dz² is +0.06, with z along the axis of Vzz; Ru4's d orbitals hold 7.25 electrons, and dxy + dx²−y² − (dxz + dyz)/2 − dz² is −0.03, with z along the axis of Vzz. These counts move charge from anions to cations, so they compare only between sites with like neighbours, and to about 0.03 electron. A positive imbalance makes Vzz more positive, but uneven p orbitals, which aren't counted, often outweigh it."]}, "run_times": {"this_property": ["r²SCAN single point with electric field gradients, 2 runs (12 atoms, spin-polarised): 76 s (540 k-points) and 95 s (1,152 k-points) on 16 vCPUs (Intel Xeon).", "r²SCAN single point (12 atoms, 540 k-points, spin-polarised): 33 s on 16 vCPUs (AMD EPYC).", "Together these used 54 vCPU-minutes."]}}